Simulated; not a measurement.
{"formula": "La3Rh2(CN)2N", "space_group": "I4/mmm", "property": "plasma frequency and Fermi velocity", "method": {"name": "r²SCAN", "program": "The DFT code and BoltzTraP2 26.3.1", "known_error": "In our tests on 28 metals, its plasma frequencies missed the measured ones by 13% in the median and were mostly too high, most of all in the magnets Fe and FeSn, at 1.7 and 2.6 times the measured."}, "notes": ["BoltzTraP2 interpolated the bands from 335 irreducible k-points. The sums over the Fermi surface are at 300 K, without spin–orbit coupling. The plasma frequency is Drude's, unscreened. All electrons are taken to have one mean free path λ, which isn't calculated. Correlations that make electrons heavier are left out."], "values": {"plasma_frequency_eV": 3.73, "rms_fermi_velocity_1e5_m_per_s": 5.91, "resistivity_times_mean_free_path_1e-16_ohm_m2": 21.2, "lowest_plasma_frequency_eV": 2.89, "highest_plasma_frequency_eV": 4.09, "resistivity_times_mean_free_path_along_best_axis_1e-16_ohm_m2": 17.3, "resistivity_times_mean_free_path_along_worst_axis_1e-16_ohm_m2": 38.2}, "structure": {"cell": {"a": 3.787, "c": 20.308}, "sites": [["La", "2a", 0, 0, 0], ["La", "4e", 0, 0, 0.3726], ["Rh", "4d", 0, 0.5, 0.25], ["C", "4e", 0, 0, 0.1919], ["N", "2b", 0, 0, 0.5], ["N", "4e", 0, 0, 0.1248]], "relaxed_in": "r²SCAN", "starting_structure": "a calculated one from the Open Quantum Materials Database"}, "ground_state": {"method": "r²SCAN", "program": "dft", "energy_above_hull_meV_per_atom": 27, "magnetic_order": "none"}, "notes_on_the_results": {"notes": ["The plasma frequency is 4.09 eV in the ab plane and 2.89 along c, with a root mean square of 3.73. On their own k-mesh, these sums have 0.22 states per eV and atom at the Fermi level.", "The resistivity times λ is 17.3 × 10⁻¹⁶ Ω m² in the ab plane and 38.2 along c, with a harmonic mean of 21.2."]}, "run_times": {"this_property": ["r²SCAN single point with band energies (10 atoms, 288 k-points, bands at 65 k-points): 17 s on 4 vCPUs (AMD EPYC).", "r²SCAN single point with band energies, 4 runs (10 atoms, 288 k-points): from 9 s (bands at 157 k-points) to 15 s (bands at 335 k-points) on 16 vCPUs (AMD EPYC), summing to 49 s.", "BoltzTraP2, band interpolation and Boltzmann transport, 3 runs (10 atoms, 3 bands): from 4 s (65 irreducible k-points) to 6 s (335 irreducible k-points) on 4 vCPUs (Intel Xeon), summing to 15 s.", "Together these used 15 vCPU-minutes."]}}